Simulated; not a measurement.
{"property": "how strain changes a hop's barrier", "host": "zinc-blende ZnTe", "formula": "ZnTe", "defect": "an interstitial Mn", "symbol": "Mn_i", "method": "Plane-wave PAW DFT, in a supercell of 256 sites with one k-point away from Γ, Gaussian smearing of 0.01 eV and no symmetry, at 0 K and without vibrations, dispersion or spin–orbit coupling. The starts are the lowest form and the highest saddle of the lowest path for long-range travel that a search with elastic bands had found in r²SCAN, without strain and with an older build. r²SCAN relaxed the atoms to 0.005 eV/Å without strain, and to 0.01 at each strain of the series. The saddle, to twice those forces, came from a minimum-mode search that tested its curvature and order once but not its ends, and was mostly followed by relaxations across that mode and our own Newton steps along it. HSE06 and PBEsol each moved the atoms again, without strain. Each method has its own lattice and elastic constants, and its cutoff's middle is 570 eV in r²SCAN, 390 eV in HSE06 and 390 eV in PBEsol. Each relaxed cell was searched for lower electronic states, with an open shell's net spin held. A strained one starts from the unstrained structure and magnetic order, so another form may come lower under strain. Dipoles come from the stress less the perfect supercell's, averaged over the defect's own symmetry. Charged formation energies have Kumagai and Oba's correction, with r²SCAN's static permittivity and its slope in the strain. Their dipoles take the band edge's own slope, in place of the program's estimated offset. A barrier is a plain difference of energies.", "known_error": "This kind missed its check against measurements. The main methods missed five measured migration volumes, all small, by 93% of their mean size on average. Only one was in a host with a gap, germanium, where r²SCAN has the right sign but over twice the size. No saddle's anisotropy was checked. A migration volume can depend on the supercell's size, mostly in oxides and Ge. In r²SCAN a larger supercell changed 13 of 77 migration volumes by over 10% and 0.5 Å³, with a median of 19% among those. Ten of them were among the 32 in oxides, and two among the five in Ge.", "definitions": "Strain and stress are positive in tension. The conventional cell's a lies along x and its b in the plane of x and y, and tensors are listed as xx, yy, zz, yz, xz and xy. The elastic dipole is minus the formation energy's slope in the strain, with the atoms' chemical potentials fixed. The relaxation volume is that energy's slope in the pressure, where 1 Å³ is 6.24 meV/GPa. It's the crystal's change of volume at a fixed number of sites. An atom's listed neighbours are only its nearest, and may leave out bonds that are over about a tenth longer. A charged defect's values depend on where its electrons go, and have the Fermi level tied to the valence band's top unless they name the conduction band. Where a strain splits either edge, dipoles and slopes take its mean. The barrier is the saddle's energy over the lowest form's, which needn't lie beside it, and leaves out the defect's formation. The migration dipole is the saddle's less the mean over the lowest form's orientations, and a positive migration volume means that pressure raises the barrier. Under biaxial strain the crystal is a film on the named plane with a free face, and under uniaxial stress a bar along the named direction with free sides, both by linear elasticity. Slopes are for the printed orientation under each equivalent plane or direction. The series takes at each sign the one that lowers the energy most, as if the defect could turn, and does so for the form and the saddle separately, so it gives the easiest copy of this hop, which needn't be enough for long-range travel. The barrier's slopes hold only while a strain splits the lowest form's orientations by less than kT.", "notes": ["In its lowest form the added Mn has taken a site of Zn, and the atom between the sites is the Zn that it ousted.", "Another saddle on the path lay within 0.15 eV of this one, and could become the highest under strain.", "This charge needn't be the stable one at a given Fermi level."], "host_crystal": {"space_group": "F-43m", "a_b_c_Å": {"r²SCAN": [6.114, 6.114, 6.114], "HSE06": [6.146, 6.146, 6.146], "PBEsol": [6.066, 6.066, 6.066]}, "volume_per_atom_Å3": {"r²SCAN": 28.57, "HSE06": 29.02, "PBEsol": 27.9}, "bulk_modulus_GPa": {"r²SCAN": 50, "HSE06": 48, "PBEsol": 50}, "elastic_constants_in_r²SCAN_GPa": {"C11": 72, "C12": 39, "C44": 34}, "band_gap_eV": {"r²SCAN": 1.8, "HSE06": 2.16, "PBEsol": 1.24}, "gap_under_pressure_meV_per_GPa": {"r²SCAN": 100.9, "HSE06": 109.3, "PBEsol": 94.1}}, "lowest_form": {"charge": 1, "net_spin_μB": 4, "structure_in_r²SCAN": {"point_group_within_0.04_Å": "3m", "in_words": "One Mn has 1 Zn at 2.55 Å and 4 Te at 2.72 to 2.75 Å, and lies 0.18 Å from a site of Zn, which in the perfect crystal has 4 neighbours at a mean 2.65 Å. One Zn lies between the sites, with 1 Mn at 2.55 Å, 3 Zn at 2.80 to 2.81 Å and 3 Te at 2.98 Å. The largest moments, in μB, are 4.15 on Mn and -0.18 on Zn.", "nearest_atoms_Å": ["Zn -0.74 -0.73 0.73", "Mn 0.74 0.73 -0.73", "Te -0.74 -0.74 -2.47", "Te 2.48 -0.74 0.74", "Te -0.74 2.47 0.74", "Te 2.32 2.32 -2.32", "Zn -2.29 -2.30 -1.00", "Zn -2.29 1.00 2.30", "Zn 1.00 -2.29 2.30", "Te -0.68 -0.68 3.72", "Te -3.71 -0.68 0.68", "Te -0.68 -3.72 0.68"]}, "Bader_charges_and_volumes_in_r²SCAN": "Mn +0.85 e and 15.9 Å³; Zn +0.36 e and 16.1 Å³; the perfect host's Te -0.61 e and 40.1 Å³; the perfect host's Zn +0.61 e and 17.0 Å³", "elastic_dipole_eV": {"r²SCAN": [5.6, 5.6, 5.6, 0.9, 0.9, -0.9], "HSE06": [5.9, 5.9, 5.9, 0.8, 0.8, -0.8], "PBEsol": [4.5, 4.5, 4.5, 0.8, 0.8, -0.8]}, "relaxation_volume_Å3": {"r²SCAN": 18.0, "HSE06": 19.8, "PBEsol": 14.3}, "relaxation_volume_with_the_Fermi_level_at_the_conduction_band_Å3": {"r²SCAN": 34.2, "HSE06": 37.3, "PBEsol": 29.4}}, "saddle": {"charge": 1, "net_spin_μB": 4, "structure_in_r²SCAN": {"point_group_within_0.04_Å": "m", "in_words": "One Mn lies between the sites, with 1 Zn at 2.44 Å, 2 Te at 2.65 to 2.66 Å, 1 Te at 2.82 Å and 2 Zn at 2.85 Å. The largest moments, in μB, are 3.93 on Mn.", "nearest_atoms_Å": ["Mn 0.00 0.00 0.00", "Zn 2.16 -0.81 0.81", "Te 0.35 -2.46 -0.92", "Te 0.35 0.93 2.46", "Te -2.60 0.77 -0.77", "Zn -1.15 -0.85 -2.46", "Zn -1.15 2.46 0.86"]}, "Bader_charges_and_volumes_in_r²SCAN": "Mn +0.72 e and 15.9 Å³", "elastic_dipole_eV": {"r²SCAN": [7.5, 7.1, 7.1, 1.4, -0.2, 0.2], "HSE06": [7.5, 7.2, 7.2, 1.5, 0.0, 0.0], "PBEsol": [6.3, 5.9, 5.9, 0.7, -0.4, 0.4]}, "relaxation_volume_Å3": {"r²SCAN": 23.2, "HSE06": 24.7, "PBEsol": 19.1}, "relaxation_volume_with_the_Fermi_level_at_the_conduction_band_Å3": {"r²SCAN": 39.4, "HSE06": 42.2, "PBEsol": 34.2}}, "hop": {"largest_moves_between_its_ends": "Mn by (1.2, 1.2, -1.2) Å", "barrier_eV": {"r²SCAN": 0.4, "HSE06": 0.45, "PBEsol": 0.44}, "migration_dipole_eV": {"r²SCAN": [1.9, 1.5, 1.5, 1.4, -0.2, 0.2], "HSE06": [1.7, 1.4, 1.4, 1.5, 0.0, 0.0], "PBEsol": [1.8, 1.3, 1.3, 0.7, -0.4, 0.4]}, "migration_volume_Å3": {"r²SCAN": 5.2, "HSE06": 4.9, "PBEsol": 4.8}, "slopes_of_the_barrier": {"meV_per_%_of_biaxial_strain": {"(0 0 1), (0 1 0)": {"r²SCAN": -18, "HSE06": -16, "PBEsol": -17}, "(1 0 0)": {"r²SCAN": -9, "HSE06": -9, "PBEsol": -6}}, "meV_per_%_of_strain_under_uniaxial_stress": {"[1 1 0], [1 0 -1]": {"r²SCAN": -11, "HSE06": -8, "PBEsol": -13}, "[1 -1 0], [1 0 1]": {"r²SCAN": -6, "HSE06": -8, "PBEsol": -4}, "[0 1 1]": {"r²SCAN": -18, "HSE06": -20, "PBEsol": -11}, "[0 1 -1]": {"r²SCAN": 9, "HSE06": 11, "PBEsol": 4}}}, "classical_rates_with_an_assumed_prefactor_of_1e13_per_s": {"at_400_°C": {"log10_of_hops_per_s": {"r²SCAN": 10.0, "HSE06": 9.7, "PBEsol": 9.7}, "factor_at_1_GPa_of_pressure": {"r²SCAN": 0.57, "HSE06": 0.59, "PBEsol": 0.6}, "range_of_the_methods_in_decades": 0.3}}}, "agreement_of_the_methods": "Each of the defect's volumes and slopes has 3 methods. Of the 10 that aren't close to zero, they agree on every sign, and their range is a median 25% of the largest size.", "series_in_r²SCAN": {"hydrostatic_pressure": {"volume_change_%": [-1.5, 0.0, 1.5], "pressure_GPa": [0.77, 0.0, -0.72], "lowest_form": {"mean_distance_from_Mn_to_its_1_nearest_Zn_Å": [2.537, 2.55, 2.563]}, "saddle": {"mean_distance_from_Mn_to_its_1_nearest_Zn_Å": [2.446, 2.444, 2.444]}, "barrier_eV": [0.427, 0.403, 0.378]}, "biaxial_strain_on_(0 0 1)_unless_another_is_named": {"strain_%": [-2.0, -1.0, 0.0, 1.0, 2.0], "stress_GPa": [-1.47, -0.71, 0.0, 0.66, 1.27], "volume_change_per_unit_strain": 0.91, "lowest_form": {"mean_distance_from_Mn_to_its_1_nearest_Zn_Å": [2.529, 2.541, 2.55, 2.555, 2.561]}, "saddle": {"plane": ["(1 0 0)", "(1 0 0)", null, "(0 0 1)", "(0 0 1)"], "mean_distance_from_Mn_to_its_1_nearest_Zn_Å": [2.457, 2.451, 2.444, 2.449, 2.45]}, "barrier_eV": [0.418, 0.412, 0.403, 0.384, 0.363]}, "uniaxial_stress_along_[1 1 0]_unless_another_is_named": {"strain_%": [-1.0, 0.0, 1.0], "stress_GPa": [-0.7, 0.0, 0.66], "volume_change_per_unit_strain": 0.45, "lowest_form": {"direction": ["[1 1 0]", null, "[1 -1 0]"], "mean_distance_from_Mn_to_its_1_nearest_Zn_Å": [2.544, 2.55, 2.55]}, "saddle": {"direction": ["[0 1 -1]", null, "[0 1 1]"], "mean_distance_from_Mn_to_its_1_nearest_Zn_Å": [2.446, 2.444, 2.44]}, "barrier_eV": [0.402, 0.403, 0.395]}}, "run_times": ["r²SCAN relaxation and search for lower states of the perfect supercell, in the DFT code (256 atoms): 479 s on 32 vCPUs (AMD EPYC).", "r²SCAN relaxation and search for lower states, in the DFT code (257 atoms): 2,319 s on 32 vCPUs (AMD EPYC 9755).", "r²SCAN relaxations and searches for lower states under strain of the perfect supercell, in the DFT code, 7 runs (256 atoms): 1,371 to 4,349 s each on 32 vCPUs (AMD EPYC 9755, Intel Xeon, Intel Xeon 6975P-C, Intel Xeon Platinum 8124M).", "r²SCAN relaxations and searches for lower states under strain, in the DFT code, in which at least one calculation stopped for want of memory (257 atoms): 8,707 s on 32 vCPUs (Intel Xeon 6975P-C).", "r²SCAN relaxations and searches for lower states under strain, in the DFT code (257 atoms): 6,038 s on 32 vCPUs (AMD EPYC).", "r²SCAN saddle search and search for lower states, in the DFT code (257 atoms): 4,864 s on 32 vCPUs (AMD EPYC).", "r²SCAN saddle searches and searches for lower states under strain, in the DFT code, in which at least one calculation stopped for want of memory (257 atoms): 1,870 s on 32 vCPUs (AMD EPYC 9755).", "r²SCAN saddle searches and searches for lower states under strain, in the DFT code (257 atoms): 7,906 s on 32 vCPUs (AMD EPYC).", "HSE06 relaxation and search for lower states of the perfect supercell, in the DFT code (256 atoms): 110 s on one H100.", "HSE06 relaxation and search for lower states, in the DFT code (257 atoms): 118 s on one H100.", "HSE06 saddle search and search for lower states, in the DFT code (257 atoms): 178 s on one H100.", "PBEsol relaxation and search for lower states of the perfect supercell, in the DFT code (256 atoms): 418 s on 32 vCPUs (AMD EPYC 9755).", "PBEsol relaxation and search for lower states, in the DFT code (257 atoms): 912 s on 32 vCPUs (AMD EPYC 9755).", "PBEsol saddle search and search for lower states, in the DFT code (257 atoms): 1,271 s on 32 vCPUs (AMD EPYC 9755)."]}